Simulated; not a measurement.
{"formula": "RbBe2F5", "space_group": "C2", "property": "band gap", "method": {"name": "HSE06, without phonons or spin–orbit coupling, but for the values that name the coupling", "program": "dft"}, "notes": ["Coordinates of k are in the reciprocal axes of the conventional cell."], "values": {"band_gap_eV": 9.6, "gap_type": "direct", "valence_top_at": "Γ", "conduction_bottom_at": "Γ", "least_direct_gap_eV": 9.6, "band_gap_with_spin_orbit_eV": 9.59}, "structure": {"cell": {"a": 8.184, "b": 4.474, "c": 6.157, "beta": 94.76}, "sites": [["Rb", "2a", 0, 0, 0], ["Be", "4c", 0.1657, 0.5839, 0.5885], ["F", "2b", 0, 0.7378, 0.5], ["F", "4c", 0.1622, 0.4804, 0.8179], ["F", "4c", 0.1967, 0.3265, 0.4248]], "relaxed_in": "r²SCAN", "starting_structure": "a calculated one from the Materials Project"}, "ground_state": {"method": "r²SCAN", "program": "dft", "energy_above_hull_meV_per_atom": 0, "band_gap_eV": 8.22, "magnetic_order": "none"}, "notes_on_the_results": {"notes": ["The valence bands are as high at a point near k = (0.26, 0, 0.11), to within 0.01 eV.", "The gap with spin–orbit coupling is HSE06's, less the 0.01 eV that the coupling takes from the gap in r²SCAN on this structure.", "The remaining notes are on the crystal's structure and ground state.", "The crystal's relaxation began in space group P1 with 8 atoms in the primitive cell, and ended within 0.03 Å of the higher symmetry of space group C2."], "on_the_method": {"known_error": "In our tests on 19 halides to which it gave over 6 eV, HSE06 was 2 eV narrower than the measured gap on average."}}, "run_times": {"this_property": ["HSE06 single point with band energies (8 atoms, 60 k-points, bands at 8 k-points): 19 s on 16 vCPUs (AMD EPYC).", "r²SCAN+SOC single point with band energies (8 atoms, 90 k-points, with a search for the band edges over many further k-points): 16 s on 16 vCPUs (AMD EPYC).", "Together these used 9.3 vCPU-minutes.", "Of these, the runs added for a study of the band edges with spin–orbit coupling (methods run: r²SCAN+SOC) used 4.3 vCPU-minutes.", "A calculation may also rest on runs that weren't added for it."]}}